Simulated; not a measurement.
{"formula": "Nb4Ru", "space_group": "C2/m", "property": "orbital make-up of the electronic states", "method": {"name": "r²SCAN, with Löwdin's projections of the states", "program": "our DFT code", "known_error": "In our tests on 61 crystals, our DFT code and VASP agreed within 0.05 eV on a centre and 1 point on a share nine times in ten, but another choice of orbitals often changes a share by 10 to 60% of itself, and typically moves a centre by 0.1 eV, or by 0.3 for an early metal's d and 0.7 for a metal's p."}, "notes": ["Our DFT code projects the states on free atoms' orbitals, made orthogonal by Löwdin's method, and our own script averages over energy, so counts and shares are approximate.", "A shell's centre is the mean energy of the middle 80% of its filled states, over all its element's atoms, and its marks are the means around their 10% and 90% points. Its count includes its share of the bonds, so a formally empty shell has one too.", "Energies are from the Fermi level, and states are counted down to −12 eV, or −17 for Nb 4d. A shell may have gaps between its marks, so its centre is a mean and needn't be a level. Weight in a distant band can pull a mark far out, and the centre too.", "Densities of states are of both spins, and are converged to about 5%, except beside narrow peaks and in dips. Those at the Fermi level are averaged over about 0.1 eV, so beside a steep edge they take in its tail.", "The rest of the states lies in shells that aren't named, such as most elements' outer s, or in no orbital, as between the atoms. Most metals' empty p shells aren't projected on, so their neighbours' counts and shares take in part of that weight."], "structure": {"cell": {"a": 13.124, "b": 4.491, "c": 2.915, "beta": 98.06}, "sites": [["Nb", "4i", 0.199, 0, 0.8076], ["Nb", "4i", 0.4038, 0, 0.6024], ["Ru", "2a", 0, 0, 0]], "relaxed_in": "r²SCAN", "starting_structure": "a calculated one from the Alexandria database"}, "values": {"filled_shells": {"Nb 4d": {"electrons_per_atom": 4.2, "centre_eV": -2.09, "lower_mark_eV": -4.0, "upper_mark_eV": -0.5}, "Ru 4d": {"electrons_per_atom": 7.2, "centre_eV": -2.84, "lower_mark_eV": -4.1, "upper_mark_eV": -1.0}}, "states_at_the_fermi_level_per_eV_per_atom": 0.71, "mean_states_per_eV_per_atom_in_ranges_from_the_fermi_level": {"−1.5 to 0 eV": 1.12, "−0.3 to 0 eV": 0.72, "0 to 0.3 eV": 0.71, "0 to 1.5 eV": 0.8}, "shares_at_the_fermi_level_percent": {"Nb 4d": 70, "Ru 4d": 16, "the rest": 15}, "states_at_the_fermi_level_per_eV_per_atom_of_its_element": {"Nb 4d": 0.62, "Ru 4d": 0.57}}, "ground_state": {"method": "r²SCAN", "program": "our DFT code", "energy_above_hull_meV_per_atom": 59, "magnetic_order": "none"}, "notes_on_the_results": {"notes": ["Within 1.5 eV of the Fermi level the density of states, per eV and atom and averaged over about 0.1 eV, is highest (1.39) at −1.00 eV. Within 1.5 eV of the Fermi level it is lowest (0.65) at +0.35 eV."]}, "run_times": {"this_property": ["Our DFT code, r²SCAN single point with density of states (5 atoms, 972 k-points, 5,888-point k-mesh for the density of states): 38 s on 16 vCPUs (Intel Xeon)."]}}